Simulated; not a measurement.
{"formula": "La12MgNi6", "space_group": "Im-3", "property": "relaxed structure and formation energy", "method": {"name": "r²SCAN", "program": "dft", "known_error": "On alloys and other crystals with few anions or none in our tests, it missed measured formation enthalpies by 0.05 eV per atom and volumes by 1.5% on average. Its competing phases and elements may have used any of our builds. Put on one zero, their energies agreed within 0.13 meV per atom in nine of ten, but about one magnetic run in fifty ended in another state."}, "notes": ["A learned potential took the relaxation's first steps, and DFT finished it. No distortion of lower symmetry was looked for, except any that an order of spins or orbitals brings, so the crystal may be unstable against one.", "The hull is built from a list of measured and predicted phases of these elements, in the same method. Most of those were relaxed by a learned potential and then loosely by DFT, which in a few left the potential's cell as it was.", "In our tests the cohesive energies of 22 transition metals missed by 0.4 eV per atom on average, and a compound carries its elements' errors in proportion.", "The states at the Fermi level are averaged over about 0.1 eV.", "The formation energy is relative to double hcp La, hcp Mg and ferromagnetic fcc Ni.", "Our list of phases has no other structure of this formula, so none was compared."], "values": {"formation_energy_eV_per_atom": -0.224, "energy_above_hull_meV_per_atom": 0, "cohesive_energy_eV_per_atom": 4.27, "band_gap_eV": 0.0, "states_at_fermi_level_per_eV_per_atom": 0.97, "unenhanced_sommerfeld_coefficient_mJ_per_K2_per_mol_of_atoms": 2.3, "density_g_per_cm3": 6.29, "volume_Å3_per_atom": 28.38, "magnetic_order": "none", "dimensions_of_bonding": 3, "is_polar": false, "nearest_neighbours_Å": {"Ni–Ni": 2.56, "La–Ni": 2.74, "La–Mg": 3.72}, "neighbours": {"La": "3 Ni (1 at 2.74 and 2 at 2.98 Å), 1 Mg at 3.72 Å and 10 La (5 at 3.77, 1 at 3.83 and 4 at 3.95 Å) [1 more Ni at 3.77 Å]", "Mg": "12 La at 3.72 Å [icosahedron]", "Ni": "1 Ni at 2.56 Å and 6 La (2 at 2.74 and 4 at 2.98 Å)"}, "lowest_mixture_of_other_formulas": [{"formula": "La12MgNi5", "space_group": "Immm", "share_of_atoms": 0.632, "formation_energy_eV_per_atom": -0.199, "structure_is_from": "Alexandria"}, {"formula": "LaNi", "space_group": "Cmcm", "share_of_atoms": 0.219, "formation_energy_eV_per_atom": -0.264, "structure_is_from": "the Materials Project"}, {"formula": "La23Mg4Ni7", "space_group": "P6_3mc", "share_of_atoms": 0.149, "formation_energy_eV_per_atom": -0.182, "structure_is_from": "the Materials Project"}], "energy_above_that_mixture_meV_per_atom": -13}, "structure": {"cell": {"a": 10.255}, "sites": [["La", "24g", 0, 0.1839, 0.3131], ["Mg", "2a", 0, 0, 0], ["Ni", "12e", 0.1249, 0, 0.5]], "relaxed_in": "r²SCAN", "before_relaxation": {"source": "a calculated one from the Alexandria database", "space_group": "Im-3", "cell": {"a": 10.265}, "sites": [["La", "24g", 0, 0.1839, 0.3116], ["Mg", "2a", 0, 0, 0], ["Ni", "12e", 0.1246, 0, 0.5]]}}, "notes_on_the_results": {"notes": ["The relaxed crystal is itself among the listed phases, one from Alexandria.", "No lower state came from starting with parallel or opposed spins."]}, "run_times": {"relaxation_and_ground_state": ["The learned potential PET-OMat, first guess at the structure, which DFT may not use (19 atoms): 7 s on 4 vCPUs (AMD EPYC).", "r²SCAN single point, 6 runs (19 atoms): from 16 s (4×4×4 k-mesh, light settings) to 33 s (4×4×4 k-mesh, spin-polarised, light settings) on 4 vCPUs (AMD EPYC), summing to 2.7 min.", "r²SCAN single point, 11 runs: from 13 s (19 atoms, 6×6×6 k-mesh) to 38 s (19 atoms, 4×4×4 k-mesh, spin-polarised, light settings) on 16 vCPUs (AMD EPYC), summing to 4.7 min.", "r²SCAN relaxation (19 atoms, 5×5×5 k-mesh, 5 steps): 19 s on 16 vCPUs (AMD EPYC).", "r²SCAN single point with band energies (19 atoms, 5×5×5 k-mesh, bands at 35 k-points): 20 s on 16 vCPUs (AMD EPYC).", "Together these used 97 vCPU-minutes."]}}